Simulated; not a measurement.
{"formula": "K2VBr5", "space_group": "C2", "property": "electric field gradients and quadrupole couplings", "method": {"name": "r²SCAN+U+rVV10 (U = 1 eV on V)", "program": "dft", "known_error": "In our tests on 74 crystals, none a known magnet or with a U, 83 quadrupole couplings lay typically 10% from the measured ones, but small ones can be far off, and in four salts with nearly degenerate d orbitals Fe's Mössbauer splittings were mostly 1.6 to 3 times too large."}, "notes": ["The gradients are for atoms at rest. Vzz is the tensor's principal value of largest size. A coupling is the size of eQVzz/h, for the isotope's tabulated quadrupole moment Q (Stone, IAEA, INDC(NDS)-0833, 2021). A site's number counts its element's sites in the structure's order.", "The gradients are those of the magnetic state, whose order, uneven filling of the orbitals or slight distortion can give a site a gradient or an asymmetry that the structure's symmetry forbids. Where it makes a site's atoms differ, the largest is given. An NQR line leaves out the hyperfine field of that order, which would split it.", "The remaining notes are on the crystal's structure and ground state.", "In our tests on five chlorides and bromides, the gap in r²SCAN with a U was up to 1.5 eV too narrow.", "r²SCAN+U+rVV10 can choose the wrong magnetic order, or give one to a crystal that really has none."], "caution": "Some of these results are doubtful; see the notes after them.", "values": {"sites": {"K": {"Vzz_1e21_V_per_m2": -0.73, "asymmetry": 0.65, "isotope": "39K", "quadrupole_coupling_size_MHz": 1.07, "highest_NQR_line_MHz": 0.571}, "V": {"Vzz_1e21_V_per_m2": -9.58, "asymmetry": 0.04, "isotope": "51V", "quadrupole_coupling_size_MHz": 12.0, "highest_NQR_line_MHz": 2.58}, "Br1": {"Vzz_1e21_V_per_m2": 17.4, "asymmetry": 0.86, "Vzz_axis": "along b (towards a neighbouring V)", "isotope": "79Br", "quadrupole_coupling_size_MHz": 130, "highest_NQR_line_MHz": 72.6}, "Br2": {"Vzz_1e21_V_per_m2": -18.5, "asymmetry": 0.9, "Vzz_axis": "at 89° to its shortest bond (to V)", "isotope": "79Br", "quadrupole_coupling_size_MHz": 138, "highest_NQR_line_MHz": 77.7}, "Br3": {"Vzz_1e21_V_per_m2": 15.1, "asymmetry": 0.05, "Vzz_axis": "towards a neighbouring V", "isotope": "79Br", "quadrupole_coupling_size_MHz": 113, "highest_NQR_line_MHz": 56.5}}}, "structure": {"cell": {"a": 13.434, "b": 6.688, "c": 7.529, "beta": 122.8}, "sites": [["K", "4c", 0.2285, 0, 0.7453], ["V", "2a", 0, -0.0088, 0], ["Br", "2a", 0, 0.3509, 0], ["Br", "4c", 0.014, 0.8065, 0.2866], ["Br", "4c", 0.2304, -0.0062, 0.1992]], "relaxed_in": "r²SCAN+U+rVV10 (U = 1 eV on V)", "starting_structure": "a calculated one from the Alexandria database"}, "ground_state": {"method": "r²SCAN+U+rVV10", "program": "dft", "energy_above_hull_meV_per_atom": 64, "magnetic_order": "antiferromagnetic"}, "notes_on_the_results": {"notes": ["By Löwdin's projections, Br1's p orbital along the axis of Vzz holds 1.70 electrons, and the two across it 1.90 each on average; Br2's p orbital along the axis of Vzz holds 1.94 electrons, and the two across it 1.77 each on average; Br3's p orbital along the axis of Vzz holds 1.77 electrons, and the two across it 1.93 each on average. These counts move charge from anions to cations, so they compare only between sites with like neighbours, and to about 0.03 electron. In our tests such counts followed large changes of a gradient, but not always those of about 10%.", "Where the asymmetry is near 1, Vzz's sign and axis say little.", "The remaining notes are on the crystal's structure and ground state.", "The electrons with a U may settle in several states, and this is the lowest that a search found in this cell."]}, "run_times": {"this_property": ["r²SCAN+U+rVV10 single point with electric field gradients (16 atoms, 72 k-points, spin-polarised): 63 s on 16 vCPUs (Intel Xeon).", "r²SCAN+U+rVV10 single point (16 atoms, 72 k-points, spin-polarised): 47 s on 16 vCPUs (Intel Xeon).", "Together these used 29 vCPU-minutes."]}}